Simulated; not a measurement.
{"title": "Dissociative adsorption, on bare monoclinic HfO₂(-111): Hf(NEtMe)₄ dissociates at its bond to NEtMe", "sort": "dissociative adsorption", "process": "Steps of this sort occur in chemical vapour and atomic layer deposition. These molecules and this surface are one of many combinations that were calculated for comparison, and need not be a working process.", "equation": "Hf(NEtMe)₄ → Hf(NEtMe)₃* + NEtMe*", "notation": "A star marks what is bound to the surface. NEtMe is ethylmethylamido.", "surface": "bare monoclinic HfO₂(-111)", "molecules": ["Hf(NEtMe)₄, tetrakis(ethylmethylamido)hafnium (TEMAH)"], "series": [{"series": "on several surfaces: Hf(NEtMe)₄ dissociates at its bond to NEtMe", "what_changes": "the surface", "here": "bare monoclinic HfO₂(-111)"}, {"series": "on bare monoclinic HfO₂(-111): M(NEtMe)₄ dissociates at its bond to NEtMe", "what_changes": "the central atom M", "here": "Hf"}, {"series": "on bare monoclinic HfO₂(-111): HfL₄ dissociates at its bond to L", "what_changes": "the ligand L", "here": "NEtMe"}], "method": {"slab": "The slab was cut from the bulk crystal, with 3 trilayers, of which the lowest is held. Its back is bare and relaxed. The cell has r²SCAN+rVV10's own lattice constants. For this record DFT relaxed all but the 36 held atoms of the slab's 108 (Hf₃₆O₇₂), in a periodic cell of 11.87 by 12.09 Å at 114° (1.31 nm²) that is 27.5 Å high.", "dft": "Plane-wave PAW DFT in our DFT code, with a cutoff of 540 eV (around which the plane waves fade out), the Γ point alone, Gaussian smearing of 0.01 eV and a dipole correction. Each gas is one molecule in a box, at the same cutoff. Structures were converged on r²SCAN+rVV10's own forces, to 0.03 eV/Å unless a doubt says otherwise, by our optimiser, in which a learned potential only chooses the next point. Each energy is then a single point with a search for lower electronic states, magnetic ones included. The values in HSE06-D3(BJ), rev-vdW-DF2, RPBE and ωB97M-V are such single points on r²SCAN+rVV10's structures, and not those methods' own minima or saddles. RPBE has no dispersion term, so can put a state that dispersion binds, as it does a large adsorbed molecule, far too high.", "search": "Paths were searched with the potential PET-MAD (PET-MAD-S 1.6, learned from r²SCAN without spin), with D3(BJ) added. From 16 choices of reacting atoms it relaxed 224 poses with the bonds half made, tried to climb from 32 of them to saddles, and drove the bonds from 20 other starts, and found 8 paths, repeats included. The choices were of these sorts: with the molecule's Hf brought to an O atom bonded to two Hf, and its N to a Hf atom bonded to six O, across the bond between those; with the molecule's Hf brought to an O atom bonded to two Hf, and its N to a Hf atom bonded to six O; with the molecule's Hf brought to an O atom bonded to three Hf, and its N to a Hf atom bonded to six O, across the bond between those; with the molecule's Hf brought to an O atom bonded to three Hf, and its N to a Hf atom bonded to six O; with the molecule's Hf brought to an O atom bonded to four Hf, and its N to a Hf atom bonded to six O; with the molecule's Hf brought to an O atom bonded to four Hf, and its N to a Hf atom bonded to six O, across the bond between those. A second learned potential made 181 further searches for saddles and relaxed 200 poses of the adsorbed gas. The path that is given began as the second potential's proposal. 5 of the lowest paths were then tried in DFT. The record gives one that runs downhill from the gas if there is one, and otherwise the lowest, preferring those without side reactions. Each saddle has a negative curvature in DFT, and was followed down on both sides. A lower path, or another reaction altogether, may exist. Any barrier between the gas and the path's start wasn't searched for in DFT.", "warnings": "The optimiser's points go through the program's interface for dynamics, which can warn of a trajectory's energy whenever the search jumps to an unrelated structure. A real change of electronic state at a given structure shows against its single point, and is then listed as a doubt."}, "known_errors": ["This sort of step missed our check against measurements. Against 2 measured activation energies of water's and methanol's sticking on Si(001), with zero-point terms added, r²SCAN+rVV10 was off by 0.45 eV on average (123% of their mean size), and too low in each. On the same structures the error was 0.27 eV (74%) in HSE06-D3(BJ), 0.33 eV (92%) in rev-vdW-DF2, 0.15 eV (40%) in RPBE. An apparent activation energy of sticking is only a rough measure of the saddle's energy from the gas. No precursor was checked.", "In 97 random steps of this kind, searched with one potential, a second search with twice the tries found a path more than 0.1 eV lower, or one with no barrier, in 16, where barriers averaged 0.9 eV. Three slower ones hadn't ended, and neither search can find a mechanism that wasn't among its routes.", "On our structures, mostly of non-metals, VASP's single points repeated 133 of r²SCAN+rVV10's barriers to 0.008 eV on average (1% of their mean size), and 159 reaction energies to 0.012 eV (1%). A finer k-mesh moved such values by under 0.01 eV on average (under 1%), and by 0.17 eV at most.", "Energies are electronic ones, extrapolated to no smearing, with no zero-point, thermal or entropy terms and no spin–orbit coupling. They hold for this slab and coverage, and the slab's size wasn't varied for this case."], "doubts": ["Some of these results are doubtful; see the notes after them."], "reacting_bonds": {"site_and_mechanism": "with the molecule's Hf brought to an O atom bonded to two Hf, and its N to a Hf atom bonded to six O, across the bond between those", "bonds_to_form": ["Hf109–O107", "N112–Hf97"], "bonds_to_break": ["Hf109–N112"], "bonds_free_to_break_or_stay": ["O107–Hf97"]}, "outcome": "One saddle was found on the path.", "values": [{"quantity": "barrier, for a later part of the step", "definition": "The energy of the saddle less that of the adsorbed complex. The path itself starts 0.59 eV above the latter, and no barrier between those two was calculated.", "eV": null}, {"quantity": "saddle's energy from the gas, for a later part of the step", "definition": "The energy of the saddle less that of the reactants apart. It's negative where the saddle lies below the gas's level.", "eV": null}, {"quantity": "reverse barrier, for a part of the step", "definition": "The energy of the saddle less that of the path's end.", "eV": null}, {"quantity": "largest rise", "definition": "Each method's own largest rise from one state to a later one, between the reactants and the products, among the states that it calculated. In r²SCAN+rVV10 it's from the adsorbed complex to the saddle.", "eV": null}, {"quantity": "adsorption energy", "definition": "The energy of the adsorbed complex less that of the reactants apart. It's negative where the gas binds, before it reacts. Only places near the reacting sites were searched.", "eV": {"r²SCAN+rVV10": -3.61, "HSE06-D3(BJ)": -3.85, "rev-vdW-DF2": -2.86, "RPBE": 0.69, "ωB97M-V": -3.99}, "agreement": "The slab's 4 methods with dispersion agree on the sign, and span 1.13 eV, or 31% of r²SCAN+rVV10's value. RPBE, without dispersion, has the opposite sign to r²SCAN+rVV10."}, {"quantity": "reaction energy", "definition": "The energy of the path's end less that of the reactants apart. It's negative where the step releases energy. The product is the minimum in which this path ends, and may not be the lowest.", "eV": {"r²SCAN+rVV10": -3.49, "HSE06-D3(BJ)": -3.73, "rev-vdW-DF2": -2.71, "RPBE": 1.03, "ωB97M-V": -3.8}, "agreement": "The slab's 4 methods with dispersion agree on the sign, and span 1.09 eV, or 31% of r²SCAN+rVV10's value. RPBE, without dispersion, has the opposite sign to r²SCAN+rVV10."}, {"quantity": "reaction energy to the lowest product found", "definition": "The same equation's energy, to the lowest product of a separate search over sites and conformers, which a learned potential proposed and DFT relaxed. No path to that product was calculated. This case's series take this value. Its route or site, before it relaxed: with the molecule's Hf brought to an O atom bonded to two Hf, and its N to a Hf atom bonded to six O. In it Hf92 is bonded to N112, O104, O85, O95, O102, O71 and O80; O107 is bonded to Hf109, Hf83 and Hf97; Hf109 is bonded to O107, N124, N148, N136, O100 and O86; N112 is bonded to C113, C111 and Hf92.", "eV": {"r²SCAN+rVV10": -4.24, "HSE06-D3(BJ)": -4.5, "rev-vdW-DF2": -3.46, "RPBE": 0.0, "ωB97M-V": -4.54}, "agreement": "The slab's 4 methods with dispersion agree on the sign, and span 1.08 eV, or 25% of r²SCAN+rVV10's value."}], "notes": ["No rate is given, since the barrier or the vibrations that were calculated don't support one."], "states": {"about": "All of these are r²SCAN+rVV10's, unless a key names another method. An atom's number is its place in the cell, and a bonded neighbour is any atom within about 1.3 times the sum of the covalent radii, which at a saddle can be a mere contact. Energies count from the surface before the step, with any arriving gas far away. An imaginary wavenumber is from DFT's curvature along a direction that the optimiser's model gave, so its size is a lower limit. A slab's gap and edges are those of the whole thin slab at its k-points, surface states and underside included, so they aren't the material's own. Where a molecule has no bound empty level, its LUMO is a state of its box. The dipole is the whole cell's, and is positive where its positive end is on top.", "in_order": [{"state": "the surface before the step", "is": "a minimum", "lengths_Å": {"O107–Hf97": 1.97}, "bonded_neighbours_Å": {"Hf97": "O107 1.97, O73 1.99, O94 2.11, O76 2.24, O100 2.26, O103 2.26", "O107": "Hf83 1.97, Hf97 1.97"}, "bader_charges_e": {"Hf97": 2.69, "O107": -1.25}, "gap_eV": {"r²SCAN+rVV10": 4.56, "HSE06-D3(BJ)": 5.67}, "band_edges_from_the_vacuum_eV": {"r²SCAN+rVV10": {"highest_filled": -6.86, "lowest_empty": -2.3}, "HSE06-D3(BJ)": {"highest_filled": -7.54, "lowest_empty": -1.87}}, "dipole_e_Å": 0.0}, {"state": "the arriving gas", "is": "a molecule of HfC₁₂H₃₂N₄", "lengths_Å": {"Hf109–N112": 2.04}, "bonded_neighbours_Å": {"Hf109": "N124 2.03, N112 2.04, N148 2.05, N136 2.05", "N112": "C113 1.45, C111 1.45, Hf109 2.04"}, "bader_charges_e": {"Hf109": 2.41, "N112": -1.27}, "homo_lumo_gap_eV": {"r²SCAN+rVV10": 4.32, "HSE06-D3(BJ)": 4.78}}, {"state": "the adsorbed complex", "is": "a minimum off the path, the lowest that was found with the gas whole, which may lie at another site", "energy_eV": -3.61, "lengths_Å": {"Hf109–N112": 2.25, "Hf109–O107": 2.15, "N112–Hf97": 2.28}, "bonded_neighbours_Å": {"Hf97": "O94 2.06, O73 2.10, O107 2.16, O76 2.16, O103 2.17, O100 2.37, N112 2.28", "O107": "Hf83 2.06, Hf109 2.15, Hf97 2.16", "Hf109": "N136 2.06, N148 2.09, N112 2.25, N124 2.29, O107 2.15, O100 2.38", "N112": "C113 1.47, C111 1.49, Hf109 2.25, Hf97 2.28"}, "bader_charges_e": {"Hf97": 2.69, "O107": -1.34, "Hf109": 2.55, "N112": -1.27, "sum over the atoms from the gas": 0.09}, "gap_eV": {"r²SCAN+rVV10": 2.94, "HSE06-D3(BJ)": 3.9}, "dipole_e_Å": 0.42, "other_bonds_since_the_reactants": "Hf88–H130, Hf93–N124 and O100–Hf109 formed"}, {"state": "the path's start", "is": "a minimum", "energy_eV": -3.02, "lengths_Å": {"Hf109–O107": 1.95, "N112–Hf97": 2.3, "Hf109–N112": 2.47, "O107–Hf97": 2.37}, "other_bonds_since_the_reactants": "Hf89–N136 and Hf92–N124 formed"}, {"state": "the saddle", "is": "a saddle", "energy_eV": -2.93, "lengths_Å": {"Hf109–O107": 1.94, "N112–Hf97": 2.17, "Hf109–N112": 3.11, "O107–Hf97": 2.4}, "angles_deg": {"N112–Hf109–O107": 61, "Hf97–O107–Hf109": 116, "Hf109–N112–Hf97": 86, "O107–Hf97–N112": 74}, "imaginary_wavenumber_per_cm": 43, "bonded_neighbours_Å": {"Hf97": "O94 2.08, O73 2.15, O103 2.18, O76 2.18, O100 2.27, O107 2.40, N112 2.17", "O107": "Hf109 1.94, Hf83 2.09, Hf97 2.40", "Hf109": "O107 1.94, N148 2.03, N136 2.18, N124 2.19", "N112": "C113 1.46, C111 1.47, Hf97 2.17"}, "bader_charges_e": {"Hf97": 2.7, "O107": -1.32, "Hf109": 2.48, "N112": -1.25, "sum over the atoms from the gas": 0.07}, "gap_eV": {"r²SCAN+rVV10": 3.13, "HSE06-D3(BJ)": 4.08}, "dipole_e_Å": 0.9, "other_bonds_since_the_reactants": "Hf89–N136 and Hf92–N124 formed"}, {"state": "the path's end", "is": "a minimum", "energy_eV": -3.49, "lengths_Å": {"Hf109–O107": 2.0, "N112–Hf97": 2.12, "Hf109–N112": 4.19, "O107–Hf97": 2.23}, "bonded_neighbours_Å": {"Hf97": "O94 2.10, O76 2.19, O103 2.20, O73 2.20, O107 2.23, O100 2.29, N112 2.12", "O107": "Hf109 2.00, Hf83 2.08, Hf97 2.23", "Hf109": "O107 2.00, O104 2.16, N148 2.00, N136 2.22, N124 2.26, C137 2.80", "N112": "C113 1.45, C111 1.46, Hf97 2.12"}, "bader_charges_e": {"Hf97": 2.7, "O107": -1.32, "Hf109": 2.51, "N112": -1.23, "sum over the atoms from the gas": 0.1}, "gap_eV": {"r²SCAN+rVV10": 2.85, "HSE06-D3(BJ)": 3.75}, "dipole_e_Å": 0.69, "other_bonds_since_the_reactants": "Hf89–N136, Hf92–N124 and O104–Hf109 formed"}]}, "structures": {"about": "Positions in Å of the reacting groups and the atoms that hold them, with the vacuum along +z. The slab is periodic in its plane, so two bonded atoms may be printed a cell apart. The minima and saddles are r²SCAN+rVV10's.", "the path's start": "O73 0.38 9.96 12.38; O76 -2.36 10.93 12.67; Hf83 2.14 9.05 13.19; Hf89 2.68 13.09 13.43; Hf92 5.08 10.60 13.80; O94 0.73 12.44 13.79; Hf97 -0.62 10.88 13.98; O100 -1.70 8.93 14.19; O103 -1.69 12.75 14.28; O104 3.95 8.89 14.10; O107 1.40 10.01 14.86; Hf109 1.91 11.24 16.29; C110 -2.12 9.17 17.18; C111 -0.69 9.64 16.92; N112 -0.54 10.98 16.28; C113 -1.44 11.90 17.01; H114 -2.58 9.69 18.03; H115 -2.77 9.30 16.32; H116 -2.11 8.11 17.42; H117 -0.17 8.91 16.30; H118 -0.19 9.66 17.89; H119 -1.32 12.93 16.70; H120 -2.50 11.66 16.84; H121 -1.27 11.83 18.09; C122 6.51 10.93 17.02; C123 5.08 11.46 16.93; N124 4.16 10.65 16.08; C125 4.13 9.30 16.68; H126 6.99 10.92 16.04; H127 6.56 9.93 17.46; H128 7.09 11.61 17.65; H129 4.66 11.53 17.95; H130 5.14 12.46 16.51; H131 4.99 8.68 16.37; H132 3.23 8.76 16.40; H133 4.17 9.37 17.77; C134 3.45 14.39 17.92; C135 3.34 14.28 16.41; N136 2.29 13.38 15.86; C137 1.01 14.09 16.13; H138 3.65 13.42 18.38; H139 2.55 14.81 18.37; H140 4.28 15.05 18.17; H141 3.17 15.28 16.01; H142 4.30 13.93 16.02; H143 0.16 13.48 15.79; H144 1.01 15.08 15.67; H145 0.84 14.25 17.20; C146 3.03 9.65 20.22; C147 1.99 9.58 19.10; N148 1.93 10.78 18.28; C149 1.41 11.90 19.05; H150 3.07 8.70 20.76; H151 2.78 10.42 20.95; H152 4.03 9.86 19.83; H153 1.01 9.39 19.56; H154 2.20 8.72 18.46; H155 2.12 12.29 19.78; H156 0.48 11.63 19.58; H157 1.15 12.74 18.39", "the saddle": "O73 0.38 9.91 12.40; O76 -2.37 10.94 12.68; Hf83 2.13 9.04 13.19; Hf89 2.66 13.07 13.41; Hf92 5.11 10.58 13.76; O94 0.70 12.45 13.70; Hf97 -0.64 10.89 14.02; O100 -1.71 8.89 14.16; O103 -1.70 12.77 14.28; O104 3.95 8.89 14.14; O107 1.42 10.03 14.89; Hf109 2.26 11.11 16.27; C110 -2.17 8.97 17.21; C111 -0.81 9.59 16.89; N112 -0.84 10.89 16.19; C113 -1.62 11.82 17.00; H114 -2.67 9.49 18.04; H115 -2.84 8.98 16.35; H116 -2.04 7.93 17.51; H117 -0.22 8.89 16.29; H118 -0.28 9.72 17.84; H119 -1.66 12.81 16.55; H120 -2.66 11.50 17.11; H121 -1.20 11.90 18.01; C122 6.67 11.11 17.08; C123 5.21 11.51 16.96; N124 4.39 10.60 16.13; C125 4.47 9.25 16.73; H126 7.14 11.09 16.10; H127 6.80 10.14 17.56; H128 7.19 11.86 17.67; H129 4.77 11.58 17.97; H130 5.18 12.50 16.50; H131 5.37 8.71 16.39; H132 3.61 8.64 16.45; H133 4.51 9.31 17.82; C134 3.39 14.41 17.92; C135 3.27 14.25 16.41; N136 2.27 13.26 15.91; C137 0.94 13.85 16.21; H138 3.66 13.47 18.40; H139 2.47 14.78 18.37; H140 4.17 15.14 18.13; H141 3.01 15.23 15.98; H142 4.24 13.97 16.02; H143 0.15 13.18 15.89; H144 0.85 14.84 15.74; H145 0.79 14.01 17.28; C146 2.92 9.19 20.10; C147 2.00 9.26 18.89; N148 2.02 10.54 18.20; C149 1.52 11.61 19.05; H150 2.93 8.17 20.50; H151 2.59 9.85 20.90; H152 3.95 9.46 19.85; H153 0.98 9.03 19.22; H154 2.27 8.47 18.17; H155 2.22 11.88 19.85; H156 0.56 11.33 19.52; H157 1.34 12.52 18.48", "the path's end": "O73 0.34 9.89 12.35; O76 -2.37 10.92 12.67; Hf83 2.05 9.06 13.16; Hf89 2.64 13.01 13.46; Hf92 5.20 10.62 13.72; O94 0.65 12.44 13.66; Hf97 -0.68 10.87 14.05; O100 -1.70 8.82 14.07; O103 -1.71 12.80 14.29; O104 3.71 9.07 14.50; O107 1.25 10.05 14.81; Hf109 2.87 10.45 15.93; C110 -2.26 8.70 17.25; C111 -1.03 9.46 16.78; N112 -1.32 10.70 16.06; C113 -1.66 11.72 17.03; H114 -2.89 9.29 17.92; H115 -2.87 8.39 16.40; H116 -1.97 7.79 17.80; H117 -0.43 8.80 16.15; H118 -0.40 9.69 17.65; H119 -2.01 12.63 16.54; H120 -2.45 11.39 17.71; H121 -0.81 11.98 17.68; C122 7.07 11.64 17.20; C123 5.60 11.67 16.86; N124 5.13 10.54 16.04; C125 5.59 9.30 16.68; H126 7.66 11.45 16.31; H127 7.31 10.88 17.95; H128 7.38 12.61 17.59; H129 5.03 11.69 17.81; H130 5.40 12.58 16.32; H131 6.66 9.13 16.53; H132 5.07 8.43 16.28; H133 5.40 9.32 17.76; C134 3.38 14.14 17.84; C135 3.25 13.90 16.34; N136 2.58 12.65 15.90; C137 1.26 12.65 16.54; H138 3.82 13.28 18.36; H139 2.43 14.37 18.31; H140 4.04 15.00 18.00; H141 2.70 14.75 15.92; H142 4.26 13.91 15.92; H143 0.67 11.77 16.28; H144 0.65 13.52 16.24; H145 1.33 12.69 17.63; C146 2.98 7.09 18.21; C147 2.01 8.11 17.64; N148 2.50 9.49 17.65; C149 2.58 10.09 18.96; H150 2.53 6.09 18.19; H151 3.24 7.31 19.25; H152 3.91 7.05 17.63; H153 1.06 8.06 18.19; H154 1.77 7.84 16.60; H155 3.32 9.60 19.60; H156 1.61 10.05 19.48; H157 2.86 11.14 18.88"}, "notes_on_the_results": {"doubts": ["The path's start lies 0.59 eV above the adsorbed complex. No path up to it was converged, so a higher saddle may lie there. Or a much easier way may start from that complex.", "At the path's start Hf109–N112 lengthened by over a fifth already. No saddle was located for that, and one may lie higher.", "Another proposed path, which might be lower, came to nothing in DFT. The path has a hump, at which no saddle was found.", "In the saddle the molecule comes within 2.1 Å of its periodic image, so the values are those of a crowded layer."]}, "run_times": ["search for the step's paths with the learned potential PET-MAD and D3(BJ) (157 atoms): 5,496 s on 16 vCPUs (Intel Xeon).", "first guesses at the step's saddles with the learned potential PET-MAD and D3(BJ) (157 atoms): 656 s on 16 vCPUs (Intel Xeon).", "searches for saddles and their ends with a learned potential, and not DFT, 3 runs (157 atoms): 29 to 456 s each on one shared H100.", "turning groups about their bonds, with no energies: 4 s on 4 vCPUs (Intel Xeon).", "relaxations with a learned potential, and not DFT, 2 runs (157 atoms): 68 to 77 s each on one shared H100.", "checks of the proposed structures with the learned potential PET-MAD and D3(BJ), 2 runs (157 atoms): 45 to 4,117 s each on 8 vCPUs (AMD EPYC).", "r²SCAN+rVV10 relaxation in our DFT code, with the learned potential PET-MAD choosing the steps, 9 runs (108 to 157 atoms): 40 to 185 s each on 16 vCPUs (AMD EPYC).", "r²SCAN+rVV10 single point in our DFT code, with a search for lower electronic states, 12 runs (108 to 157 atoms): 84 to 219 s each on 16 vCPUs (AMD EPYC).", "r²SCAN+rVV10 relaxation of a molecule in our DFT code, with the learned potential PET-MAD choosing the steps (49 atoms): 60 s on 16 vCPUs (AMD EPYC).", "r²SCAN+rVV10 single point of a molecule in our DFT code, with a search for lower electronic states (49 atoms): 68 s on 16 vCPUs (AMD EPYC).", "r²SCAN+rVV10 search for saddles and their ends in our DFT code, with the learned potential PET-MAD choosing the steps (157 atoms): 5,887 s on 16 vCPUs (AMD EPYC).", "search for the lowest product with the learned potential PET-MAD and D3(BJ) (157 atoms): 1,103 s on 16 vCPUs (AMD EPYC).", "rev-vdW-DF2 single point in our DFT code, with a search for lower electronic states, 2 runs (108 to 157 atoms): 39 to 84 s each on 16 vCPUs (AMD EPYC).", "RPBE single point in our DFT code, with a search for lower electronic states, 2 runs (108 to 157 atoms): 36 to 77 s each on 16 vCPUs (AMD EPYC).", "HSE06-D3(BJ) single point in our DFT code, with a search for lower electronic states, 2 runs (108 to 157 atoms): 21 to 29 s each on one H200.", "ωB97M-V single point in our DFT code, with a search for lower electronic states, 2 runs (108 to 157 atoms): 51 to 54 s each on one H200.", "rev-vdW-DF2 single point of a molecule in our DFT code, with a search for lower electronic states (49 atoms): 34 s on 16 vCPUs (AMD EPYC).", "RPBE single point of a molecule in our DFT code, with a search for lower electronic states (49 atoms): 22 s on 16 vCPUs (AMD EPYC).", "HSE06-D3(BJ) single point of a molecule in our DFT code, with a search for lower electronic states (49 atoms): 12 s on one H200.", "ωB97M-V single point of a molecule in our DFT code, with a search for lower electronic states (49 atoms): 25 s on one H200.", "rev-vdW-DF2 single points on 3 structures in our DFT code, with a search for lower electronic states (157 atoms): 313 s on 16 vCPUs (AMD EPYC).", "RPBE single points on 3 structures in our DFT code, with a search for lower electronic states (157 atoms): 193 s on 16 vCPUs (AMD EPYC).", "HSE06-D3(BJ) single points on 3 structures in our DFT code, with a search for lower electronic states (157 atoms): 71 s on one H200.", "ωB97M-V single points on 3 structures in our DFT code, with a search for lower electronic states (157 atoms): 139 s on one H200.", "r²SCAN+rVV10 force constants by finite differences in our DFT code, 5 runs (49 to 157 atoms): 638 to 2,311 s each on 16 vCPUs (AMD EPYC)."]}